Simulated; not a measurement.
{"formula": "Mg2Ir5GeB2", "space_group": "P4/mbm", "property": "optical response and colour of a metal", "method": {"name": "r²SCAN", "program": "dft", "known_error": "In our tests on 21 metals, its reflectance near 633 nm missed the measured one by 4 percentage points in the median, but by 19 to 28 in copper, TiN and AuAl₂, and in an earlier test by 38 in VN."}, "notes": ["The spectrum is that of independent particles, without local fields or spin–orbit coupling. The free electrons' damping isn't calculated, but taken as 0.1 eV. The transitions between bands are smeared by 0.1 eV, and their lifetimes, which would smooth peaks and dips, are left out.", "A reflectance is a flat surface's at normal incidence, and the colour is that of its mirror reflection in daylight. They and ε are means over polarisations. The film is free-standing and has that mean ε, and the sunlight is AM1.5G. The sphere is far smaller than the wavelength, and a value for a range is a mean over photon energy. The dip is the lowest clear local minimum from 390 to 750 nm, and its place is only rough.", "The lowest plasmon is taken as the first energy at which ε₁ rises through zero with an ε₂ under 2, or under 5 if that zero is sharp. The strongest peak of energy loss can lie far higher. Over 8 eV ε₁ often grazes zero, so the plasmon can be many eV wide, and another zero could have counted. Its energy hasn't been tested against measurement."], "structure": {"cell": {"a": 9.407, "c": 2.92}, "sites": [["Mg", "4g", 0.175, 0.675, 0], ["Ir", "2c", 0, 0.5, 0.5], ["Ir", "8j", 0.0727, 0.213, 0.5], ["Ge", "2a", 0, 0, 0], ["B", "4g", 0.375, 0.875, 0]], "relaxed_in": "r²SCAN", "starting_structure": "a calculated one from the Materials Project"}, "values": {"unscreened_plasma_energy_of_free_electrons_eV": 3.88, "least_unscreened_plasma_energy_over_polarisations_eV": 3.2, "polarisation_of_plasmon_and_onset": "along c", "lowest_plasmon_eV": 21.81, "interband_onset_eV": null, "reflectance_percent": {"450 nm": 48, "550 nm": 44, "633 nm": 44, "650 nm": 43}, "permittivity_at_633_nm": {"ε1": 8.8, "ε2": 15}, "dip_in_reflectance": {"wavelength_nm": 690, "reflectance_percent": 42}, "interband_ε2": {"0.5 eV": 42, "0.75 eV": 36, "1 eV": 18, "1.25 eV": 15, "1.5 eV": 15, "2 eV": 15, "3 eV": 13, "5 eV": 9.6}, "colour_CIELAB": {"L*": 73, "a*": 0, "b*": -2, "C*": 2}, "sunlight_absorbed_by_an_opaque_piece_percent": 50, "daylight_through_a_10_nm_film_percent": 27, "width_of_hyperbolic_range_eV": 0.0, "absorption_of_a_small_sphere_in_water_um2_per_um3": {"400 to 700 nm": 12, "700 to 1350 nm": 7.6}, "mean_interband_ε2_from_800_to_2500_nm": 24}, "ground_state": {"method": "r²SCAN", "program": "dft", "energy_above_hull_meV_per_atom": 0, "magnetic_order": "none"}, "notes_on_the_results": {"notes": ["The DFT code found the electrons' ground state again for the spectrum, with its own PAW datasets, at the structure that an earlier build had relaxed. The spectrum's ε₁ includes, at each photon energy, the part from the empty bands above those that are summed, and from the atoms' cores where their datasets allow that.", "The free electrons' plasma energy is 3.88 eV (3.2 across c and 5.0 along c). The plasmon is given for light polarised along c, where the crystal conducts best. That polarisation's ε₁ first rises through zero at 1.23 eV, but with an ε₂ of 6.5 that is too damped to count as a plasmon. The lowest zero that is sharp, or has little loss, is the plasmon at 21.81 eV.", "Up to 8 eV, the mean ε₂ of the transitions between bands has a local peak of 18 at 2.6 eV. For light polarised along c, the ε₂ of the transitions between bands is already over 1 at 0.3 eV, the lowest energy that is looked at, so no onset is given. A clear window, in which it stays under 1 just above the plasmon, is looked for only where the plasmon lies under 5 eV.", "At 633 nm, depending on the polarisation, it reflects 47% across c and 37% along c, a contrast of 9 points by the unrounded values.", "Between 0.5 and 5 eV, a small sphere of it in water absorbs with its most prominent peak at 1.19 eV, where its cross-section for each volume is 9.7 μm² per μm³ and ε is −1.7 + 6.9i for the polarisation that absorbs most. By 5 eV that cross-section has risen further, to 46. The sphere's plasmon needs ε₁ near −3.5 and a small ε₂.", "From 6.20 eV to 6.34 eV, ε₁ is negative for one polarisation and positive for another, and that is the widest of several such stretches. But to count as hyperbolic it has to be larger in size than ε₂ in both, and no such range is 0.05 eV wide. Within that stretch it comes nearest at 6.24 eV, where ε is 2.2 + 7.8i across c and −0.10 + 8.6i along c.", "ε₁ only grazes zero at the plasmon of 21.81 eV, so a small change in ε₁ would remove that crossing. At energies just above the plasmon it stays under 0.01, and it turns negative again at 21.93 eV. Its widest positive stretch after that is from 23.37 eV to the spectrum's end, at 24.00 eV."]}, "run_times": {"this_property": ["r²SCAN single point with independent-particle optics (20 atoms, 256 k-points, 133 empty bands, k·p interpolation between the k-points): 3.3 min on 16 vCPUs (Intel Xeon)."]}}